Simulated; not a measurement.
{"formula": "K3ErSi2O7", "space_group": "P6_3/mcm", "property": "band gap", "method": {"name": "HSE06, without phonons or spin–orbit coupling", "program": "our DFT code", "known_error": "In our tests on crystals other than halides to which it gave 4 to 6 eV, HSE06 missed 14 measured band gaps by 0.4 eV on average, nearly always too narrow, and 28 edges of absorption by as much, either way."}, "notes": ["Real 4f levels can lie within the gap, and absorb light below it.", "The remaining notes are on the crystal's structure and ground state.", "Er is calculated as trivalent, with its 4f electrons held in the core, so their moment and levels are left out. Its PAW file is pslibrary's, regenerated with an added f projector that was set by agreement with VASP."], "caution": "The crystal's structure or ground state is in some doubt; see the notes after the results.", "structure": {"cell": {"a": 9.802, "c": 14.283}, "sites": [["K", "2b", 0, 0, 0], ["K", "4c", "1/3", "2/3", 0.25], ["K", "12k", 0.332, 0, 0.0908], ["Er", "2a", 0, 0, 0.25], ["Er", "4d", "1/3", "2/3", 0], ["Si", "12k", 0.3421, 0, 0.6426], ["O", "6g", 0.5905, 0, 0.25], ["O", "12k", 0.1768, 0, 0.6484], ["O", "24l", 0.1561, 0.4781, 0.5911]], "relaxed_in": "r²SCAN", "starting_structure": "a measured one from the Crystallography Open Database"}, "values": {"band_gap_eV": 5.37, "gap_type": "direct", "valence_top_at": "Γ", "conduction_bottom_at": "Γ", "least_direct_gap_eV": 5.37}, "ground_state": {"method": "r²SCAN", "program": "our DFT code", "energy_above_hull_meV_per_atom": 0, "band_gap_eV": 4.33, "magnetic_order_without_4f_moments": "none"}, "notes_on_the_results": {"notes": ["The remaining notes are on the crystal's structure and ground state.", "Learned potentials relaxed some other structures of this formula and put them higher, and DFT didn't calculate them, so one may still be lower."]}, "run_times": {"this_property": ["Our DFT code, HSE06 single point with band energies (78 atoms, 2×2×2 k-mesh, bands at 3 k-points): 7.5 min on 32 vCPUs (AMD EPYC)."]}}